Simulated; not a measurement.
{"molecule": "MnBr2", "what": "The cross section and rate for the ionisation of manganese dibromide by electrons, with its polarisability, in the gas", "formula": "Br2Mn", "about": "Each species is calculated as one molecule in vacuum, in its lowest form found. Molecules are chosen to fill series, and some have never been made.", "series": ["The ions of MBr2, in the gas", "The ions of MnX2, in the gas", "The ions of MnBrₙ, in the gas"], "method": {"structure": "The lowest form found of the neutral, a sextet, from starts that the learned potential OrbMol-v2 proposed. It was relaxed in ωB97X-D3(BJ), in PySCF.", "cross_section": "The binary-encounter-Bethe (BEB) model of Kim and Rudd (Phys. Rev. A 50, 3954), a formula with no fitted constant, on the binding and kinetic energies of Hartree–Fock orbitals from PySCF 2.15.1. Those are in def2-TZVP. The level with the largest share (92%) of the orbital that ωB97X-D3(BJ)'s ion lacks is moved to ωB97M-V's vertical ionisation energy, as is any that lies above that, and the others keep Hartree–Fock's energies, which are often too deep. The rates depend strongly on those levels, so they're rougher than the peak. It's the total over all the ions that a collision gives, but leaves out excitation followed by autoionisation. Orbitals of like energies are listed together. Atoms beyond Ne have that basis uncontracted, and SBKJC core potentials, after Huo and Kim (Chem. Phys. Lett. 319, 576). Ionisation from those cores is left out.", "on_G₀W₀'s_levels": "The same sum, on ωB97X-D3(BJ)'s orbitals in that basis, with their binding energies from PySCF's G₀W₀ (density-fitted, by analytic continuation), and with no level moved. Each estimates a band of the photoelectron spectrum, without spin–orbit coupling, though beyond about 20 eV a real band often breaks up into satellites. Levels that DFT puts deeper than 40 eV only keep DFT's energies, and are marked so. A level's make-up is Löwdin's, in the free atoms' orbitals. Each spin has levels of its own, which only roughly stand for the ion's multiplets.", "dipole_and_polarisability": "ωB97M-V without its VV10 term, in PySCF, with all electrons in x2c-TZVPPall and diffuse functions. The polarisability is the electronic part alone, from the dipole in small static fields."}, "checks_against_measurements": ["On 1 measured peak cross section of a transition metal's compound, BEB on Hartree–Fock's levels is off by 0.30 Å² (2.0%), but that is too few to judge. BEB on G₀W₀'s levels is off by 9.7%.", "The rates, and the cross sections away from the peak, aren't checked.", "On 23 measured first photoelectron bands of transition metals' compounds (mostly closed shells), G₀W₀ is off by a mean of 0.25 eV (2.6%) and at most 0.7 eV, which passes the limit of 5% that was set beforehand. Their deeper levels aren't checked.", "On 16 measured polarisabilities (of hydrides, halides, three metallocenes and OsO4), ωB97M-V is off by a mean of 0.31 Å³ (3.6%), which passes the limit of 6% that was set beforehand, as do its trends. It had no case like this one, so this counts as unchecked."], "doubts": ["Some of these results are doubtful; see the notes after them."], "vertical_ionisation_energy_eV": {"ωB97M-V": 10.36, "PBE0-D3(BJ)": 9.94, "r²SCAN-D4": 9.71, "B2GP-PLYP-D3(BJ)": 10.24, "CCSD(T)": 10.39}, "Hartree–Fock_orbitals_[binding_eV,kinetic_eV,electrons]": [[11.0, 25.0, 2, "moved to the ionisation energy"], [11.4, 17.2, 6], [12.0, 20.2, 2], [12.6, 29.6, 1], [13.2, 20.0, 1], [18.5, 152.0, 1], [18.9, 171.7, 4], [27.4, 13.7, 3], [27.6, 15.9, 1], [62.3, 92.0, 3], [76.7, 94.7, 3], [101.2, 50.3, 1], [113.3, 51.2, 1]], "BEB_cross_section_Å²": {"12 eV": 0.468, "15 eV": 2.54, "20 eV": 5.4, "30 eV": 8.7, "50 eV": 10.9, "70 eV": 11.1, "100 eV": 10.5, "200 eV": 8.08, "500 eV": 4.72, "1000 eV": 2.87}, "its_peak": {"eV": 63, "Å²": 11.1}, "BEB_rate_coefficient_for_Maxwellian_electrons_m³_per_s": {"kT = 2 eV": {"value": 3.5e-16, "with_the_methods'_highest_and_lowest_ionisation_energies": [3.4e-16, 4e-16]}, "kT = 3 eV": {"value": 3e-15, "with_the_methods'_highest_and_lowest_ionisation_energies": [3e-15, 3.3e-15]}, "kT = 5 eV": {"value": 1.9e-14, "with_the_methods'_highest_and_lowest_ionisation_energies": [1.9e-14, 2e-14]}, "kT = 10 eV": {"value": 9e-14, "with_the_methods'_highest_and_lowest_ionisation_energies": [9e-14, 9.3e-14]}}, "on_G₀W₀'s_levels": {"G₀W₀_levels_[binding_eV,kinetic_eV,electrons,make-up]": [[10.5, 38.7, 2, "93% Br 4p"], [10.9, 17.1, 2, "98% Br 4p"], [11.0, 21.2, 2, "92% Br 4p"], [11.1, 17.2, 2, "98% Br 4p"], [11.6, 20.6, 2, "98% Br 4p"], [11.8, 60.4, 1, "48% Br 4p, 27% Mn 4s"], [12.8, 24.2, 1, "78% Br 4p"], [14.4, 154.9, 2, "92% Mn 3d"], [14.4, 173.9, 2, "99% Mn 3d"], [14.6, 117.5, 1, "69% Mn 3d, 26% Br 4p"], [23.6, 14.3, 4, "94% Br 4s"], [57.2, 92.0, 3, "100% Mn 3p", "DFT's"], [63.7, 94.1, 3, "100% Mn 3p", "DFT's"], [90.1, 50.2, 1, "99% Mn 3s", "DFT's"], [96.1, 51.0, 1, "99% Mn 3s", "DFT's"]], "BEB_cross_section_Å²": {"12 eV": 0.632, "15 eV": 2.75, "20 eV": 5.74, "30 eV": 9.26, "50 eV": 11.6, "70 eV": 11.9, "100 eV": 11.3, "200 eV": 8.83, "500 eV": 5.2, "1000 eV": 3.17}, "its_peak": {"eV": 65, "Å²": 11.9}, "BEB_rate_coefficient_for_Maxwellian_electrons_m³_per_s": {"kT = 2 eV": 3.9e-16, "kT = 3 eV": 3.2e-15, "kT = 5 eV": 2e-14, "kT = 10 eV": 9.6e-14}, "agreement": "Its first level, at 10.47 eV, is 1% below ωB97M-V's vertical ionisation energy without its spin–orbit shift. Its peak is 7% above that on Hartree–Fock's levels, and its rate at kT = 3 eV is 9% above theirs."}, "in_ωB97M-V": {"dipole_moment_D": 0.0, "mean_polarisability_Å³": 10.7}, "atoms_in_ωB97X-D3(BJ)_Å": "Mn 0.000 0.000 0.000; Br 2.174 -0.196 0.797; Br -2.174 0.196 -0.797", "notes_on_the_results": {"doubts": ["In ωB97M-V, MnBr2⁺ at the neutral's structure is a mixture of spins (⟨S²⟩ is 6.74, against 6.00 for a pure quintet), and no energy is corrected for that."]}, "run_times": ["ωB97X-D3(BJ) relaxations of a neutral species, with its vibrations, and its single points in four functionals and with spin–orbit coupling, and its ions at that structure, its Hartree–Fock orbitals and its dipole in small fields, in PySCF (3 atoms): 403 s on 4 vCPUs (AMD EPYC).", "ωB97X-D3(BJ) single points of a neutral and its cation, with the neutral's Hartree–Fock orbitals and G0W0 levels, in PySCF (3 atoms): 86 s on 4 vCPUs (AMD EPYC)."]}